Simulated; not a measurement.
{"material": "amorphous B₅₇Si₄₃ oxide", "nominal_atomic_percent": {"B": 20.99, "O": 63.17, "Si": 15.84}, "how_its_cells_were_made": "The learned potential PET-MAD-S 1.6 cooled 6 melts of about 101 atoms (starting temperature 3800 to 4500 K) at 110 to 120 K/ps, with its pressure corrected to DFT's, to 45% of their starting temperature, and then to 300 K in a few ps. VASP, in r²SCAN+rVV10 without spin, then relaxed each glass's atoms and volume at 0 K. Springs kept the hot anions from pairing. So fast a quench leaves more disorder than a real glass has, and the composition may really crystallise or unmix.", "cell": "Number 6 of 6. One cell's values scatter about the glass's.", "atoms_in_the_cell": {"B": 22, "O": 65, "Si": 16}, "structure": {"method": "A learned potential's quench, last relaxed in r²SCAN+rVV10 by our DFT code.", "cubic_cell_side_angstrom": 11.09, "positions_angstrom": {"B": [[8.3, 6.83, 6.26], [1.77, 4.86, 1.57], [4.28, 9.66, 8.66], [7.8, 7.14, 0.02], [8.16, 10.93, 10.46], [6.15, 0.98, 4.67], [4.73, 5.66, 4.69], [3.83, 6.02, 2.48], [8.91, 9.07, 5.53], [9.92, 0.18, 5.09], [3.36, 2.12, 8.27], [4.07, 6.63, 6.86], [0.84, 7.25, 5.58], [9.52, 1.85, 6.87], [5.38, 0.95, 8.59], [1.52, 3.91, 8.31], [1.49, 0.27, 10.56], [6.55, 10.29, 1.08], [2.32, 9.31, 2.36], [4.86, 9.37, 2.59], [10.59, 5.58, 1.64], [5.43, 6.78, 0.7]], "O": [[10.22, 11.08, 3.78], [4.78, 8.59, 9.35], [7.79, 6.1, 7.29], [5.82, 4.91, 4.25], [0.83, 5.78, 1.93], [10.31, 9.97, 1.39], [2.55, 3.12, 8.71], [10.23, 5.2, 0.37], [8.68, 8.12, 6.49], [6.6, 1.44, 8.21], [4.44, 1.84, 9.05], [3.08, 5.13, 1.77], [1.5, 6.08, 5.83], [1.42, 10.21, 2.83], [8.37, 8.9, 4.27], [9.57, 5.04, 8.93], [7.68, 6.49, 9.92], [7.08, 0.02, 4.47], [0.1, 8.39, 10.59], [9.7, 5.79, 2.68], [3.55, 9.29, 2.92], [1.33, 3.69, 1.0], [2.34, 1.31, 4.73], [1.06, 3.84, 7.01], [3.01, 9.55, 8.11], [0.38, 1.3, 1.88], [10.48, 4.73, 5.06], [6.69, 7.27, 0.82], [9.93, 1.43, 5.62], [3.13, 1.37, 7.15], [5.78, 9.03, 3.54], [10.87, 7.29, 4.7], [4.07, 3.2, 4.7], [7.54, 10.16, 2.03], [9.56, 10.21, 5.89], [4.59, 5.69, 6.05], [1.25, 8.38, 6.25], [6.46, 2.24, 4.25], [8.45, 6.26, 5.01], [2.16, 1.34, 0.02], [6.88, 10.83, 10.96], [1.63, 3.82, 4.34], [5.12, 10.71, 8.46], [10.45, 2.9, 10.21], [2.01, 8.39, 1.39], [8.93, 9.82, 10.24], [8.7, 1.05, 10.15], [4.97, 0.7, 5.31], [8.47, 2.7, 6.95], [5.97, 3.38, 6.53], [2.98, 10.2, 5.65], [2.84, 2.3, 2.45], [5.24, 9.94, 1.37], [2.1, 10.14, 10.61], [8.94, 7.7, 0.53], [0.95, 4.71, 9.28], [3.76, 6.1, 3.85], [3.9, 6.33, 8.19], [4.76, 6.81, 1.89], [10.21, 1.44, 7.97], [2.49, 7.5, 10.09], [7.13, 4.08, 8.79], [3.85, 7.86, 6.33], [0.25, 0.4, 10.02], [4.84, 6.36, 10.64]], "Si": [[8.03, 5.45, 8.75], [2.72, 8.97, 6.61], [0.01, 10.91, 2.46], [3.98, 7.18, 9.56], [7.22, 9.77, 3.57], [3.4, 0.64, 5.74], [9.85, 8.99, 0.18], [9.87, 6.02, 4.29], [1.66, 8.6, 10.91], [2.72, 2.69, 4.02], [1.67, 2.14, 1.33], [5.65, 3.45, 4.95], [7.03, 2.92, 7.66], [0.91, 4.57, 5.58], [10.61, 4.49, 10.03], [10.17, 1.45, 9.59]]}}, "density": {"method": "The volume that VASP's r²SCAN+rVV10 gave after the learned potential's quench.", "known_error": "It was 4% from the measured density (root mean square) in 45 oxide glasses and dense films.", "g_per_cm3": 2.1}, "thermal_conductivity": {"method": "Calculated by the harmonic theory of Allen and Feldman, in r²SCAN+rVV10 without spin, by our plane-wave PAW DFT code. That relaxed the cell's atoms again at its volume, to 0.003 eV/Å, and found its force constants by perturbation theory, at 500 eV and Γ. They were interpolated to 4×4×4 wavevectors, with the long-ranged forces of the Born charges. A mode's diffusivity sums its couplings to the others by the heat flux, and we gave that sum's delta function a Gaussian's standard deviation of 1.8 meV, which is four spacings of the lower half of the modes. The modes have Bose–Einstein statistics, and the structure is frozen at every temperature. Anharmonicity, the long free paths of sound waves, any electrons' heat and a film's interfaces are left out.", "known_error": "It usually reads low, and it failed its check on films. For about 55 bulk oxide glasses at room temperature, it gave a median 0.8 of the measured value, and 0.65 to 1.1 for eight in ten. About a quarter of those were measured as diffusivities, which we multiplied by our own heat capacities. For 19 oxide and nitride films the median was 0.8 too, but that range was 0.5 to 1.6, and it predicted the changes between one laboratory's films no better than assuming none. In–Zn and In–Ga–Zn oxides read 0.45 to 0.75, and no oxide of Hf or Zr could be checked. Other temperatures are nearly unchecked, and the cold values can be much lower still, as Si₃N₄'s was at 100 K.", "cautions": ["Some of these results are doubtful; see the notes after them."], "at_300_k_w_per_m_k": 0.731, "along_x_y_and_z_at_300_k_w_per_m_k": [0.71, 0.775, 0.707], "by_temperature_w_per_m_k": {"100 K": 0.364, "150 K": 0.494, "200 K": 0.591, "250 K": 0.668, "300 K": 0.731, "400 K": 0.827, "500 K": 0.896, "600 K": 0.946}, "notes_on_the_results": {"cautions": ["In this cell, some interpolated modes away from Γ are imaginary, and are left out."]}}, "dielectric_response": {"method": "Perturbation theory in r²SCAN+rVV10 by our DFT code, on a shifted 2×2×2 mesh, with the ions' part from the harmonic modes at Γ. One soft mode can dominate that part in a cell.", "known_error": "These weren't themselves checked against measurements. In 356 oxide cells both constants were a median 2% above those of a method in VASP, whose static constant erred by about 25% against measured oxides. That one was 1.6 to 1.8 times too high for five of nine films with much La or Zr, and only 0.4 to 0.6 of the four highest measured constants, those of Nb₂O₅, SrTa₂O₆, LaLuO₃ and a bismuth borate.", "electronic_dielectric_constant": 2.19, "static_dielectric_constant": 3.67, "mean_born_charges_e": {"B": 2.25, "O": -1.57, "Si": 3.26}}, "run_times": ["r²SCAN+rVV10 relaxation, perturbation theory with a field and Allen–Feldman sums in our DFT code (103 atoms): 504 s on 16 vCPUs (AMD EPYC)."]}